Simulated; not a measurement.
{"material": "Ti₂AlC on InP(110)", "family": "semiconductors under one contact", "design": {"semiconductor": "InP", "face": "(110)", "contact": "Ti2AlC"}, "name": "Ti₂AlC on InP(110)", "semiconductor": "InP", "semiconductor_face": "(110)", "contact": "Ti2AlC", "contact_structure": "MAX phase", "contact_space_group": "P6_3/mmc", "spin": "none, so any magnetic order is left out", "terminating_element": null, "segregated_element": null, "method": "Periodic cells of alternating semiconductor and contact, each with two interfaces and its own orientation of the contact, which takes the strain. The learned potential PET-MAD chose each cell's endings and arrangement. Our DFT code then relaxed all but the semiconductor's middle in r²SCAN (PAW, 480 eV). A barrier joins r²SCAN's Fermi level to the bulk's HSE06 band edges through the electrostatic potential in that middle, with spin–orbit coupling in the valence edge. It and the interface energy are means of the cell's two interfaces. The interface energy is against the bulk semiconductor and the strained contact, whose strain energy is the learned potential's, at the chemical potentials given, which are in the middle of any range that is left free, and against the pure element for any added atoms. That with no reservoir has each cell at the potentials that favour it least, of those that the two crystals allow. A relaxation has settled once its forces are under 0.12 eV/Å and the next step promises under 0.03 eV, or once they are under 0.35 eV/Å and two steps have gained under 0.03 eV.", "check_against_measurements": {"summary": "The calculated electron barriers were compared with 84 published values, for cleanly laid metals and a few silicides on 16 semiconductors, and their difference between two semiconductors under one contact was 0.42 eV off (root mean square), or 0.38 eV without two partly finished cases. Diamond, SiC, GaN and ZnO were then set aside, as their barriers had been 0.6 to 1.2 eV off in separate checks of changing the contact, and on the other eleven it was 0.30 eV off, against 0.58 eV for predicting none, with barriers that were 0.16 eV too low on average, and nearly 0.4 eV on ZnS, ZnTe and CdTe. The difference between two contacts on one III–V crystal was worse than predicting none, and so was that between two nitrides or other such compounds on Si or Ge. On Ge, counting a later comparison, six of the seven contacts that were calculated under 0.35 eV measure 0.49 to 0.60. The ordered alloys, InAs, GaSb, AlSb, AlP, BP, BAs, BeTe, CdSe, the polar faces of CdS, compound contacts on any of these but Si and Ge, hole barriers, interface energies and the effect of changing the face are unchecked.", "properties": {"electron barrier": {"bar": "missed, with an error in a change of 0.42 eV, against a bar of 0.40 and 1.50 for predicting no change, once two partly finished cases are counted", "least_change_taken_as_resolved": "0.45 eV"}}, "failed": {"a barrier's change between two contacts on one III–V crystal": "an error in a change of 0.22 eV, against a bar of 0.40 and 0.17 for predicting no change", "a barrier's change between two nitrides or other such compounds on Si or Ge": "an error in a change of 0.36 eV, against a bar of 0.40 and 0.26 for predicting no change"}}, "notes": ["every interface is clean and at 0 K; the search lets the outer 3 to 4 Å of each crystal mix, which for a reactive metal can take up most or all of the contact, as that may be only 11 Å thick", "the search is short and can miss the lowest arrangement, and the barriers have no image lowering or band bending", "the k-mesh is shifted to leave out the zone's centre, so states at a band's very edge aren't sampled; a negative barrier means that the Fermi level lies in the band, and its size is rough", "VASP supplied the band edges' small steps from the k-mesh to the true extrema, and the spin–orbit shift"], "caution": "Some of these results are doubtful; see the notes after them.", "electron_barrier_eV": 0.16, "hole_barrier_eV": 1.18, "hse06_band_gap_eV": 1.34, "interface_energy_J_per_m2": -0.27, "interface_energy_with_no_reservoir_J_per_m2": 1.05, "values_are": "means over the cells", "cells_without_a_result": 0, "barrier_standard_error_eV": 0.16, "barrier_standard_error_is": "from the difference between a cell's two interfaces", "chemical_potentials_against_the_elements_eV": {"In": -0.38, "P": -0.38, "Ti": -0.55, "Al": -1.1, "C": -1.1}, "cells": [{"contact_face": "(0001)", "contact_strains_percent": [5.2, -3.4], "area_angstrom2": 98.6, "formula": "C48Al36In49P54Ti97", "electron_barrier_eV": 0.16, "hole_barrier_eV": 1.18, "interface_energy_J_per_m2": -0.27, "rough_electron_barriers_at_the_semiconductors_upper_and_lower_faces_from_the_field_in_its_middle_eV": [0.32, 0.0], "k_mesh": [4, 2, 1], "largest_force_eV_per_angstrom": 0.1, "relaxation_settled": true, "thickest_mixed_layer_angstrom": 1.2, "contact_atoms": 181, "contact_atoms_over_3.6_angstrom_from_the_semiconductors": 136, "structure_from_the_learned_potential": {"lattice_angstrom": [[0.0, 5.904, 0.0], [-16.698, 0.0, 0.0], [-4.927, 2.34, 51.223]], "species": ["Ti", "Ti", "Ti", "Ti", "Ti", "Ti", "Ti", "Ti", "Ti", "Ti", "Ti", "Ti", "C", "C", "C", "C", "C", "C", "C", "C", "C", "C", "C", "C", "Ti", "Ti", "Ti", "Ti", "Ti", "Ti", "Ti", "Ti", "Ti", "Ti", "Ti", "Ti", "P", "P", "P", "P", "P", "P", "In", "In", "In", "In", "In", "In", "In", "In", "P", "P", "P", "P", "P", "P", "In", "P", "P", "In", "In", "In", "In", "In", "In", "In", "P", "P", "P", "P", "In", "In", "In", "In", "P", "P", "P", "P", "In", "In", "In", "In", "P", "P", "P", "P", "In", "In", "In", "In", "P", "P", "P", "P", "In", "In", "In", "In", "P", "P", "P", "P", "In", "In", "In", "In", "P", "P", "P", "P", "In", "P", "In", "P", "P", "In", "In", "P", "In", "P", "In", "P", "In", "In", "P", "P", "In", "In", "Ti", "In", "In", "In", "P", "P", "P", "P", "P", "P", "P", "P", "Ti", "Ti", "Ti", "Ti", "Ti", "Ti", "Ti", "Ti", "Ti", "Ti", "Ti", "Ti", "C", "C", "C", "C", "C", "C", "C", "C", "C", "C", "C", "C", "Ti", "Ti", "Ti", "Ti", "Ti", "Ti", "Ti", "Ti", "Ti", "Ti", "Ti", "Ti", "Al", "Al", "Al", "Al", "Al", "Al", "Al", "Al", "Al", "Al", "Al", "Al", "Ti", "Ti", "Ti", "Ti", "Ti", "Ti", "Ti", "Ti", "Ti", "Ti", "Ti", "Ti", "C", "C", "C", "C", "C", "C", "C", "C", "C", "C", "C", "C", "Ti", "Ti", "Ti", "Ti", "Ti", "Ti", "Ti", "Ti", "Ti", "Ti", "Ti", "Ti", "Al", "Al", "Al", "Al", "Al", "Al", "Al", "Al", "Al", "Al", "Al", "Al", "Ti", "Ti", "Ti", "Ti", "Ti", "Ti", "Ti", "Ti", "Ti", "Ti", "Ti", "Ti", "C", "C", "C", "C", "C", "C", "C", "C", "C", "C", "C", "C", "Ti", "Ti", "Ti", "Ti", "Ti", "Ti", "Ti", "Ti", "Ti", "Ti", "Ti", "Ti", "Al", "Al", "Al", "Al", "Al", "Al", "Al", "Al", "Al", "Al", "Al", "Al"], "cartesian_positions_angstrom": [[-1.432, 1.203, -16.19], [-9.772, 2.674, -16.179], [-1.428, 4.129, -16.179], [-12.587, 1.211, -16.169], [-4.239, 5.629, -16.172], [-9.775, 5.631, -16.172], [-12.586, 4.147, -16.164], [-4.242, 2.674, -16.168], [-7.016, 1.193, -16.155], [-7.008, 4.145, -16.145], [-15.348, 5.622, -16.131], [-15.355, 2.66, -16.126], [-2.394, 5.62, -15.084], [-2.368, 2.66, -15.077], [-10.721, 4.157, -15.048], [-10.706, 1.214, -15.05], [-5.148, 4.156, -15.022], [-7.948, 5.609, -15.018], [-13.506, 5.627, -15.013], [-16.299, 4.125, -15.002], [-5.169, 1.21, -15.006], [-13.506, 2.675, -14.984], [-7.926, 2.667, -14.982], [-16.284, 1.195, -14.979], [-0.594, 5.633, -13.976], [-11.667, 5.672, -13.951], [-3.272, 1.208, -13.906], [-8.947, 4.11, -13.901], [-3.28, 4.126, -13.906], [-6.097, 5.64, -13.889], [-11.636, 2.689, -13.883], [-6.091, 2.697, -13.873], [-8.849, 1.192, -13.858], [-14.484, 4.139, -13.84], [-14.375, 1.21, -13.784], [-0.497, 2.646, -13.743], [-1.768, 0.684, -11.974], [-15.346, 2.609, -11.971], [-2.343, 2.807, -11.969], [-12.154, 1.268, -11.906], [-10.064, 2.218, -11.902], [-6.425, 1.457, -11.744], [-12.624, 4.542, -11.635], [-4.504, 5.373, -11.574], [-15.783, 5.525, -11.538], [-8.326, 5.516, -11.528], [-6.247, 2.845, -9.476], [-2.064, 3.224, -9.429], [-14.745, 2.817, -9.393], [-10.32, 2.905, -9.381], [-16.6, 4.576, -9.31], [-8.272, 4.414, -9.294], [-4.268, 4.475, -9.268], [-12.542, 4.132, -9.215], [-2.087, 1.57, -7.409], [-10.402, 1.41, -7.327], [-12.514, 5.874, -7.329], [-6.266, 1.5, -7.32], [-14.608, 1.417, -7.293], [-8.3, 5.905, -7.246], [-4.172, 0.085, -7.235], [-0.036, 0.066, -7.223], [-10.436, 2.952, -5.218], [-6.262, 2.952, -5.218], [-2.087, 2.952, -5.218], [-14.611, 2.952, -5.218], [-12.524, 4.428, -5.218], [-8.349, 4.428, -5.218], [-4.174, 4.428, -5.218], [0.0, 4.428, -5.218], [-8.349, 0.0, -3.131], [-4.174, 0.0, -3.131], [0.0, 0.0, -3.131], [-12.524, 0.0, -3.131], [-10.436, 1.476, -3.131], [-6.262, 1.476, -3.131], [-2.087, 1.476, -3.131], [-14.611, 1.476, -3.131], [-6.262, 2.952, -1.044], [-2.087, 2.952, -1.044], [-14.611, 2.952, -1.044], [-10.436, 2.952, -1.044], [-8.349, 4.428, -1.044], [-4.174, 4.428, -1.044], [0.0, 4.428, -1.044], [-12.524, 4.428, -1.044], [-4.174, 0.0, 1.044], [0.0, 0.0, 1.044], [-12.524, 0.0, 1.044], [-8.349, 0.0, 1.044], [-6.262, 1.476, 1.044], [-2.087, 1.476, 1.044], [-14.611, 1.476, 1.044], [-10.436, 1.476, 1.044], [-2.087, 2.952, 3.131], [-14.611, 2.952, 3.131], [-10.436, 2.952, 3.131], [-6.262, 2.952, 3.131], [-4.174, 4.428, 3.131], [0.0, 4.428, 3.131], [-12.524, 4.428, 3.131], [-8.349, 4.428, 3.131], [0.0, 0.0, 5.218], [-12.524, 0.0, 5.218], [-8.349, 0.0, 5.218], [-4.174, 0.0, 5.218], [-2.087, 1.476, 5.218], [-14.611, 1.476, 5.218], [-10.436, 1.476, 5.218], [-6.262, 1.476, 5.218], [-2.131, 3.002, 7.222], [-16.69, 4.405, 7.256], [-10.414, 2.959, 7.286], [-12.522, 4.371, 7.29], [-4.219, 4.487, 7.3], [-6.253, 2.937, 7.346], [-14.599, 2.898, 7.366], [-8.322, 4.443, 7.382], [-0.018, 0.069, 9.289], [-2.089, 1.625, 9.356], [-8.312, 0.07, 9.446], [-10.531, 1.483, 9.396], [-4.131, 0.051, 9.464], [-12.471, 5.598, 9.508], [-14.495, 1.349, 9.527], [-6.225, 1.596, 9.606], [-3.201, 3.588, 10.735], [-16.53, 3.784, 11.082], [-10.272, 0.607, 11.595], [-12.149, 3.987, 11.989], [-6.477, 2.8, 12.012], [-14.838, 1.66, 12.117], [-4.856, 0.405, 12.66], [-8.951, 4.947, 12.667], [-0.936, 0.671, 12.69], [-9.084, 2.249, 12.691], [-14.738, 4.904, 12.72], [-1.707, 4.576, 12.798], [-12.191, 0.815, 12.801], [-3.68, 2.185, 12.848], [-10.963, 5.091, 14.476], [-10.964, 2.124, 14.481], [-8.258, 0.629, 14.506], [-2.673, 0.555, 14.548], [-8.202, 3.575, 14.526], [-16.553, 5.016, 14.546], [-13.808, 3.548, 14.545], [-16.63, 2.025, 14.561], [-13.786, 0.573, 14.556], [-5.417, 5.027, 14.66], [-5.399, 2.06, 14.663], [-2.724, 3.514, 14.719], [-10.064, 0.635, 15.658], [-10.06, 3.591, 15.687], [-12.847, 5.021, 15.688], [-15.645, 3.527, 15.7], [-7.283, 5.058, 15.71], [-15.666, 0.588, 15.711], [-7.29, 2.079, 15.721], [-12.849, 2.08, 15.709], [-1.738, 2.037, 15.754], [-4.526, 3.546, 15.828], [-1.734, 5.012, 15.82], [-4.518, 0.58, 15.833], [-11.908, 3.565, 16.813], [-11.908, 0.608, 16.82], [-9.14, 5.058, 16.83], [-9.142, 2.101, 16.831], [-14.71, 2.065, 16.846], [-14.71, 5.018, 16.85], [-0.776, 3.526, 16.88], [-6.391, 3.561, 16.893], [-0.791, 0.579, 16.891], [-6.397, 0.609, 16.898], [-3.58, 2.05, 16.946], [-3.579, 5.02, 16.951], [-13.748, 0.594, 19.118], [-13.748, 3.547, 19.118], [-16.522, 2.063, 19.144], [-2.596, 0.594, 19.173], [-16.522, 5.011, 19.14], [-2.591, 3.534, 19.172], [-5.445, 2.077, 19.165], [-8.222, 0.609, 19.131], [-5.45, 5.026, 19.166], [-8.22, 3.562, 19.128], [-10.97, 2.082, 19.112], [-10.968, 5.033, 19.112], [-11.926, 0.593, 21.401], [-11.926, 3.544, 21.402], [-14.706, 2.065, 21.407], [-0.79, 0.587, 21.418], [-14.706, 5.017, 21.406], [-0.79, 3.539, 21.419], [-3.58, 2.065, 21.418], [-6.369, 0.592, 21.419], [-3.58, 5.016, 21.415], [-6.369, 3.544, 21.419], [-9.148, 2.07, 21.409], [-9.148, 5.022, 21.409], [-12.858, 2.066, 22.542], [-12.858, 5.018, 22.542], [-15.638, 3.54, 22.55], [-1.725, 2.063, 22.557], [-15.638, 0.588, 22.55], [-1.726, 5.015, 22.556], [-4.513, 3.541, 22.555], [-7.301, 2.067, 22.555], [-4.513, 0.588, 22.555], [-7.301, 5.019, 22.555], [-10.081, 3.544, 22.546], [-10.081, 0.592, 22.546], [-13.79, 0.59, 23.687], [-13.79, 3.542, 23.687], [-16.571, 2.064, 23.694], [-2.66, 0.588, 23.696], [-16.571, 5.016, 23.694], [-2.661, 3.54, 23.696], [-5.447, 2.066, 23.696], [-8.234, 0.592, 23.694], [-5.447, 5.018, 23.696], [-8.234, 3.544, 23.694], [-11.014, 2.068, 23.688], [-11.014, 5.02, 23.688], [-11.966, 0.593, 25.962], [-11.966, 3.545, 25.962], [-14.745, 2.068, 25.964], [-0.83, 0.592, 25.966], [-14.745, 5.02, 25.964], [-0.83, 3.543, 25.966], [-3.616, 2.067, 25.967], [-6.401, 0.592, 25.967], [-3.616, 5.019, 25.967], [-6.401, 3.544, 25.967], [-9.186, 2.069, 25.965], [-9.185, 5.021, 25.965], [-13.799, 0.591, 28.237], [-13.799, 3.543, 28.237], [-16.581, 2.067, 28.239], [-2.665, 0.591, 28.239], [-16.581, 5.019, 28.239], [-2.665, 3.542, 28.239], [-5.45, 2.066, 28.239], [-8.232, 0.591, 28.238], [-5.449, 5.018, 28.239], [-8.232, 3.543, 28.238], [-11.016, 2.067, 28.235], [-11.016, 5.019, 28.235], [-12.864, 2.066, 29.374], [-12.864, 5.018, 29.374], [-15.647, 3.542, 29.378], [-1.732, 2.066, 29.379], [-15.647, 0.59, 29.379], [-1.732, 5.018, 29.378], [-4.514, 3.541, 29.377], [-7.298, 2.066, 29.379], [-4.514, 0.59, 29.377], [-7.298, 5.017, 29.378], [-10.082, 3.542, 29.374], [-10.082, 0.59, 29.374], [-11.932, 0.591, 30.516], [-11.932, 3.543, 30.516], [-14.714, 2.067, 30.52], [-0.801, 0.591, 30.522], [-14.714, 5.019, 30.52], [-0.801, 3.543, 30.522], [-3.582, 2.066, 30.519], [-6.365, 0.59, 30.522], [-3.581, 5.018, 30.519], [-6.365, 3.542, 30.522], [-9.152, 2.067, 30.518], [-9.152, 5.019, 30.517], [-13.749, 0.591, 32.787], [-13.749, 3.545, 32.789], [-16.554, 2.068, 32.791], [-2.647, 0.586, 32.806], [-16.551, 5.022, 32.794], [-2.645, 3.543, 32.806], [-5.387, 2.063, 32.79], [-8.21, 0.589, 32.787], [-5.384, 5.015, 32.793], [-8.209, 3.543, 32.785], [-10.994, 2.066, 32.793], [-10.989, 5.017, 32.795]]}, "structure_relaxed_in_r2scan": {"lattice_angstrom": [[0.0, 5.904, 0.0], [-16.698, 0.0, 0.0], [-4.923, 2.355, 51.217]], "species": ["Ti", "Ti", "Ti", "Ti", "Ti", "Ti", "Ti", "Ti", "Ti", "Ti", "Ti", "Ti", "C", "C", "C", "C", "C", "C", "C", "C", "C", "C", "C", "C", "Ti", "Ti", "Ti", "Ti", "Ti", "Ti", "Ti", "Ti", "Ti", "Ti", "Ti", "Ti", "P", "P", "P", "P", "P", "P", "In", "In", "In", "In", "In", "In", "In", "In", "P", "P", "P", "P", "P", "P", "In", "P", "P", "In", "In", "In", "In", "In", "In", "In", "P", "P", "P", "P", "In", "In", "In", "In", "P", "P", "P", "P", "In", "In", "In", "In", "P", "P", "P", "P", "In", "In", "In", "In", "P", "P", "P", "P", "In", "In", "In", "In", "P", "P", "P", "P", "In", "In", "In", "In", "P", "P", "P", "P", "In", "P", "In", "P", "P", "In", "In", "P", "In", "P", "In", "P", "In", "In", "P", "P", "In", "In", "Ti", "In", "In", "In", "P", "P", "P", "P", "P", "P", "P", "P", "Ti", "Ti", "Ti", "Ti", "Ti", "Ti", "Ti", "Ti", "Ti", "Ti", "Ti", "Ti", "C", "C", "C", "C", "C", "C", "C", "C", "C", "C", "C", "C", "Ti", "Ti", "Ti", "Ti", "Ti", "Ti", "Ti", "Ti", "Ti", "Ti", "Ti", "Ti", "Al", "Al", "Al", "Al", "Al", "Al", "Al", "Al", "Al", "Al", "Al", "Al", "Ti", "Ti", "Ti", "Ti", "Ti", "Ti", "Ti", "Ti", "Ti", "Ti", "Ti", "Ti", "C", "C", "C", "C", "C", "C", "C", "C", "C", "C", "C", "C", "Ti", "Ti", "Ti", "Ti", "Ti", "Ti", "Ti", "Ti", "Ti", "Ti", "Ti", "Ti", "Al", "Al", "Al", "Al", "Al", "Al", "Al", "Al", "Al", "Al", "Al", "Al", "Ti", "Ti", "Ti", "Ti", "Ti", "Ti", "Ti", "Ti", "Ti", "Ti", "Ti", "Ti", "C", "C", "C", "C", "C", "C", "C", "C", "C", "C", "C", "C", "Ti", "Ti", "Ti", "Ti", "Ti", "Ti", "Ti", "Ti", "Ti", "Ti", "Ti", "Ti", "Al", "Al", "Al", "Al", "Al", "Al", "Al", "Al", "Al", "Al", "Al", "Al"], "cartesian_positions_angstrom": [[-1.444, 1.196, -16.192], [-9.789, 2.67, -16.187], [-1.434, 4.112, -16.174], [-12.601, 1.201, -16.183], [-4.255, 5.63, -16.166], [-9.78, 5.628, -16.171], [-12.594, 4.137, -16.169], [-4.258, 2.671, -16.161], [-7.025, 1.19, -16.15], [-7.018, 4.15, -16.144], [-15.35, 5.604, -16.13], [-15.366, 2.648, -16.134], [-2.394, 5.615, -15.074], [-2.374, 2.649, -15.056], [-10.725, 4.154, -15.044], [-10.716, 1.205, -15.057], [-5.167, 4.165, -15.008], [-7.953, 5.612, -15.007], [-13.507, 5.612, -15.008], [-16.296, 4.114, -14.991], [-5.18, 1.208, -14.989], [-13.51, 2.664, -14.991], [-7.944, 2.667, -14.984], [-16.292, 1.175, -14.989], [-0.576, 5.619, -13.964], [-11.682, 5.663, -13.964], [-3.262, 1.187, -13.9], [-8.94, 4.114, -13.904], [-3.301, 4.125, -13.918], [-6.101, 5.642, -13.874], [-11.63, 2.673, -13.906], [-6.111, 2.695, -13.873], [-8.868, 1.194, -13.864], [-14.464, 4.117, -13.843], [-14.393, 1.203, -13.816], [-0.514, 2.628, -13.784], [-1.718, 0.74, -11.994], [-15.334, 2.566, -11.957], [-2.342, 2.854, -11.968], [-12.134, 1.281, -11.912], [-10.006, 2.32, -11.932], [-6.381, 1.444, -11.74], [-12.539, 4.499, -11.656], [-4.512, 5.344, -11.578], [-15.696, 5.58, -11.558], [-8.32, 5.478, -11.556], [-6.276, 2.82, -9.489], [-2.068, 3.256, -9.431], [-14.76, 2.851, -9.385], [-10.306, 2.884, -9.392], [-16.59, 4.615, -9.335], [-8.279, 4.41, -9.297], [-4.295, 4.46, -9.262], [-12.533, 4.111, -9.218], [-2.088, 1.582, -7.413], [-10.399, 1.407, -7.32], [-12.506, 5.863, -7.351], [-6.266, 1.496, -7.301], [-14.602, 1.424, -7.294], [-8.295, 5.896, -7.258], [-4.174, 0.084, -7.245], [-0.032, 0.072, -7.232], [-10.436, 2.952, -5.218], [-6.262, 2.952, -5.218], [-2.087, 2.952, -5.218], [-14.611, 2.952, -5.218], [-12.524, 4.428, -5.218], [-8.349, 4.428, -5.218], [-4.174, 4.428, -5.218], [0.0, 4.428, -5.218], [-8.349, 0.0, -3.131], [-4.174, 0.0, -3.131], [0.0, 0.0, -3.131], [-12.524, 0.0, -3.131], [-10.436, 1.476, -3.131], [-6.262, 1.476, -3.131], [-2.087, 1.476, -3.131], [-14.611, 1.476, -3.131], [-6.262, 2.952, -1.044], [-2.087, 2.952, -1.044], [-14.611, 2.952, -1.044], [-10.436, 2.952, -1.044], [-8.349, 4.428, -1.044], [-4.174, 4.428, -1.044], [0.0, 4.428, -1.044], [-12.524, 4.428, -1.044], [-4.174, 0.0, 1.044], [0.0, 0.0, 1.044], [-12.524, 0.0, 1.044], [-8.349, 0.0, 1.044], [-6.262, 1.476, 1.044], [-2.087, 1.476, 1.044], [-14.611, 1.476, 1.044], [-10.436, 1.476, 1.044], [-2.087, 2.952, 3.131], [-14.611, 2.952, 3.131], [-10.436, 2.952, 3.131], [-6.262, 2.952, 3.131], [-4.174, 4.428, 3.131], [0.0, 4.428, 3.131], [-12.524, 4.428, 3.131], [-8.349, 4.428, 3.131], [0.0, 0.0, 5.218], [-12.524, 0.0, 5.218], [-8.349, 0.0, 5.218], [-4.174, 0.0, 5.218], [-2.087, 1.476, 5.218], [-14.611, 1.476, 5.218], [-10.436, 1.476, 5.218], [-6.262, 1.476, 5.218], [-2.127, 3.014, 7.235], [-16.688, 4.428, 7.248], [-10.43, 2.937, 7.311], [-12.528, 4.371, 7.286], [-4.22, 4.491, 7.278], [-6.24, 2.929, 7.35], [-14.61, 2.898, 7.387], [-8.329, 4.412, 7.347], [-0.039, 0.097, 9.288], [-2.109, 1.649, 9.367], [-8.288, 0.072, 9.368], [-10.515, 1.419, 9.374], [-4.135, 0.053, 9.44], [-12.463, 5.562, 9.547], [-14.502, 1.354, 9.535], [-6.231, 1.587, 9.585], [-3.201, 3.612, 10.745], [-16.54, 3.868, 11.099], [-10.21, 0.663, 11.649], [-12.092, 3.947, 12.004], [-6.445, 2.949, 11.952], [-14.85, 1.647, 12.113], [-5.004, 0.443, 12.663], [-8.99, 4.935, 12.736], [-0.887, 0.645, 12.683], [-9.059, 2.282, 12.765], [-14.722, 4.853, 12.721], [-1.753, 4.575, 12.81], [-12.167, 0.81, 12.808], [-3.729, 2.174, 12.836], [-10.971, 5.078, 14.522], [-10.985, 2.119, 14.517], [-8.258, 0.633, 14.52], [-2.663, 0.557, 14.574], [-8.218, 3.584, 14.584], [-16.551, 5.006, 14.562], [-13.795, 3.551, 14.576], [-16.606, 1.999, 14.583], [-13.767, 0.571, 14.585], [-5.442, 5.031, 14.688], [-5.416, 2.064, 14.689], [-2.722, 3.508, 14.734], [-10.07, 0.634, 15.69], [-10.067, 3.591, 15.716], [-12.853, 5.02, 15.714], [-15.633, 3.524, 15.707], [-7.286, 5.056, 15.741], [-15.658, 0.579, 15.726], [-7.298, 2.08, 15.745], [-12.851, 2.074, 15.73], [-1.734, 2.03, 15.763], [-4.54, 3.541, 15.83], [-1.734, 5.008, 15.818], [-4.529, 0.583, 15.831], [-11.906, 3.556, 16.849], [-11.913, 0.608, 16.851], [-9.148, 5.057, 16.862], [-9.155, 2.099, 16.862], [-14.707, 2.059, 16.859], [-14.725, 5.008, 16.877], [-0.769, 3.523, 16.886], [-6.394, 3.559, 16.928], [-0.801, 0.564, 16.905], [-6.399, 0.61, 16.93], [-3.584, 2.041, 16.95], [-3.592, 5.019, 16.951], [-13.708, 0.587, 19.13], [-13.713, 3.538, 19.128], [-16.477, 2.058, 19.144], [-2.569, 0.584, 19.17], [-16.484, 5.006, 19.15], [-2.556, 3.536, 19.164], [-5.39, 2.076, 19.17], [-8.183, 0.609, 19.147], [-5.393, 5.031, 19.173], [-8.179, 3.561, 19.148], [-10.938, 2.075, 19.129], [-10.934, 5.027, 19.129], [-11.93, 0.596, 21.411], [-11.93, 3.548, 21.41], [-14.707, 2.068, 21.412], [-0.795, 0.591, 21.419], [-14.708, 5.02, 21.412], [-0.794, 3.543, 21.422], [-3.582, 2.068, 21.421], [-6.371, 0.596, 21.424], [-3.582, 5.02, 21.42], [-6.371, 3.548, 21.424], [-9.151, 2.074, 21.418], [-9.15, 5.026, 21.419], [-12.859, 2.071, 22.554], [-12.86, 5.022, 22.552], [-15.639, 3.544, 22.556], [-1.727, 2.067, 22.561], [-15.64, 0.592, 22.554], [-1.728, 5.019, 22.561], [-4.514, 3.545, 22.561], [-7.301, 2.072, 22.563], [-4.514, 0.593, 22.562], [-7.3, 5.024, 22.564], [-10.082, 3.549, 22.556], [-10.082, 0.597, 22.556], [-13.79, 0.594, 23.696], [-13.79, 3.546, 23.697], [-16.57, 2.068, 23.698], [-2.66, 0.592, 23.702], [-16.57, 5.02, 23.698], [-2.659, 3.544, 23.702], [-5.445, 2.07, 23.703], [-8.231, 0.596, 23.703], [-5.445, 5.021, 23.704], [-8.231, 3.548, 23.704], [-11.012, 2.072, 23.698], [-11.012, 5.024, 23.698], [-12.004, 0.595, 25.971], [-12.004, 3.546, 25.971], [-14.786, 2.07, 25.971], [-0.869, 0.592, 25.972], [-14.786, 5.022, 25.971], [-0.868, 3.544, 25.972], [-3.657, 2.068, 25.974], [-6.439, 0.593, 25.974], [-3.657, 5.02, 25.974], [-6.439, 3.545, 25.974], [-9.224, 2.07, 25.974], [-9.224, 5.022, 25.974], [-13.796, 0.594, 28.243], [-13.795, 3.546, 28.243], [-16.578, 2.069, 28.245], [-2.662, 0.592, 28.245], [-16.578, 5.021, 28.245], [-2.662, 3.544, 28.244], [-5.447, 2.067, 28.247], [-8.228, 0.593, 28.247], [-5.446, 5.019, 28.247], [-8.228, 3.544, 28.247], [-11.012, 2.07, 28.244], [-11.012, 5.021, 28.244], [-12.865, 2.07, 29.384], [-12.865, 5.022, 29.384], [-15.648, 3.545, 29.387], [-1.732, 2.068, 29.387], [-15.648, 0.594, 29.387], [-1.732, 5.02, 29.388], [-4.515, 3.543, 29.387], [-7.299, 2.068, 29.391], [-4.515, 0.591, 29.387], [-7.298, 5.02, 29.389], [-10.082, 3.545, 29.386], [-10.082, 0.594, 29.386], [-11.934, 0.593, 30.524], [-11.935, 3.546, 30.525], [-14.716, 2.07, 30.527], [-0.801, 0.593, 30.529], [-14.716, 5.022, 30.528], [-0.802, 3.544, 30.529], [-3.584, 2.066, 30.526], [-6.368, 0.591, 30.532], [-3.584, 5.018, 30.527], [-6.366, 3.543, 30.532], [-9.152, 2.069, 30.529], [-9.152, 5.021, 30.528], [-13.712, 0.6, 32.791], [-13.707, 3.551, 32.79], [-16.505, 2.068, 32.794], [-2.603, 0.582, 32.805], [-16.5, 5.02, 32.79], [-2.604, 3.537, 32.803], [-5.354, 2.062, 32.796], [-8.164, 0.592, 32.796], [-5.352, 5.017, 32.793], [-8.166, 3.556, 32.793], [-10.95, 2.076, 32.798], [-10.946, 5.022, 32.8]]}}], "notes_on_the_results": {"notes": ["in cell 1 the two interfaces together are rich in the semiconductor's anions, as the search could choose among a face's endings and add atoms; a real contact with fewer to draw on could have another barrier", "at electron barriers under 0.09 eV the Fermi level is inside r²SCAN's own conduction band, whose electrons may hold the barrier up", "a negative interface energy may mean that the two crystals gain by reacting, or may come from where a free chemical potential was put in its range. The barrier is that of the arrangements found, and another search could give a different one", "the search could add or remove atoms at the chemical potentials given, as if from a reservoir, and the interface energy includes what that gained; had the two crystals been their only source, with pure elements left over, the same cells would give 1.05 J/m², or less if those elements reacted in turn"]}, "run_times": ["structure search with the learned potential PET-MAD (284 atoms): 1,693 s on 16 vCPUs (AMD EPYC).", "r²SCAN relaxation in our DFT code (284 atoms): 547 s on 60 vCPUs (Intel Xeon).", "r²SCAN single point in our DFT code (284 atoms): 1,751 s on 60 vCPUs (Intel Xeon)."]}